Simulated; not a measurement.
{"formula": "CrFeRh", "space_group": "I4mm", "property": "plasma frequency and Fermi velocity", "method": {"name": "r²SCAN", "program": "The DFT code and BoltzTraP2 26.3.1", "known_error": "In our tests on 28 metals, its plasma frequencies missed the measured ones by 13% in the median and were mostly too high, most of all in the magnets Fe and FeSn, at 1.7 and 2.6 times the measured."}, "notes": ["BoltzTraP2 interpolated the bands from 2880 irreducible k-points. The sums over the Fermi surface are at 300 K, without spin–orbit coupling. The plasma frequency is Drude's, unscreened. All electrons are taken to have one mean free path λ, which isn't calculated. Correlations that make electrons heavier are left out.", "These are the figures of the magnetic order that is given, and can change much with that order.", "The remaining notes are on the crystal's structure and ground state.", "r²SCAN puts the magnetic metals Cr, Fe and Co too low in energy beside many of their compounds, so one that has been made can seem unstable, most of all where that element is among its competing phases.", "r²SCAN can give a metal moments that are too large, or that the real one lacks, and can choose the wrong order.", "r²SCAN's large moments on Cr made several metals' volumes over 5% too large in our tests."], "caution": "The crystal's structure or ground state is in some doubt; see the notes after the results.", "values": {"plasma_frequency_eV": 1.74, "rms_fermi_velocity_1e5_m_per_s": 2.87, "resistivity_times_mean_free_path_1e-16_ohm_m2": 50.8, "lowest_plasma_frequency_eV": 1.04, "highest_plasma_frequency_eV": 2.0, "resistivity_times_mean_free_path_along_best_axis_1e-16_ohm_m2": 37.9, "resistivity_times_mean_free_path_along_worst_axis_1e-16_ohm_m2": 161}, "structure": {"cell": {"a": 3.055, "c": 8.607}, "sites": [["Cr", "2a", 0, 0, 0], ["Fe", "2a", 0, 0, 0.3495], ["Rh", "2a", 0, 0, 0.6822]], "relaxed_in": "r²SCAN", "starting_structure": "a calculated one from the Alexandria database"}, "ground_state": {"method": "r²SCAN", "program": "dft", "energy_above_hull_meV_per_atom": 135, "magnetic_order": "antiferromagnetic"}, "notes_on_the_results": {"notes": ["The plasma frequency is 2.00 eV in the ab plane and 1.04 along c, with a root mean square of 1.74. On their own k-mesh, these sums have 0.19 states per eV and atom at the Fermi level.", "The resistivity times λ is 37.9 × 10⁻¹⁶ Ω m² in the ab plane and 161 along c, with a harmonic mean of 50.8.", "The remaining notes are on the crystal's structure and ground state.", "The crystal's relaxation moved far from the starting structure.", "The crystal's relaxation began in space group Imm2 with 3 atoms in the primitive cell, and ended within 0.03 Å of the higher symmetry of space group I4mm.", "The ground state leaves out spin–orbit coupling, which is strong on Rh, and can change or remove the moments, and with them the order and any gap."]}, "run_times": {"this_property": ["r²SCAN single point with band energies, 11 runs (6 atoms, 1,056 k-points, spin-polarised): from 16 s (bands at 168 k-points) to 26 s (bands at 720 k-points) on 16 vCPUs (AMD EPYC), summing to 4.0 min.", "BoltzTraP2, band interpolation and Boltzmann transport, 4 runs (6 atoms, 10 bands): from 7 s (168 irreducible k-points) to 71 s (2,880 irreducible k-points) on 4 vCPUs (AMD EPYC), summing to 96 s.", "Together these used 71 vCPU-minutes."]}}